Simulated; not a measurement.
{"material": "amorphous SiO₂/largely crystalline HfO₂ with an oxide layer of 75% Al and 25% Lu", "family": "dipole layers between amorphous silica and largely crystalline hafnia", "design": {"dopant": "Al", "codopant": "Lu", "share": 25}, "added_cations_1e14_per_cm2": {"Al": 5.44, "Lu": 1.81}, "method": "Learned potentials made this structure. NEP89 quenched the two films, and PET-MAD relaxed them, and then, with every mass set to 25 u, melted the middle of the stack at 5000 K, held it at 3200 K for 4.5 ps, cooled it to 1400 K in 9 ps and then to 100 K, and relaxed it. r²SCAN at 500 eV (PAW, Γ point, dipole correction) then relaxed it for up to 12 steps, towards 0.12 eV/Å. Atoms tagged 0 stayed where the potentials put them, and those tagged 2 moved as one body. The undoped stacks' and crystalline oxides' values were calculated beforehand in the DFT code, with the same PAW files. A threshold shift is the vacuum step of a blank, which is the same stack with a layer of HfO₂, less this stack's.", "check_against_measurements": "This method missed its check: for six elements, differences between mean shifts were 0.32 V off, where 0.25 was allowed and predicting no change gives 0.44. That supports a large change's direction, and not its size. The other quantities are unchecked. Measured with Al alone, in other stacks: +40 mV for each 10¹⁴/cm² (Suarez-Segovia et al., IEEE Electron Device Letters), and +0.12 V for 0.56 nm of its oxide (Zheng et al., IEEE Transactions on Electron Devices, 2022). No measured shift was compared for Lu.", "limits": "There is no silicon channel, gate metal or fixed charge, and the layer was put at the interface by hand. The potentials have no explicit long-range electrostatics. PET-MAD's energies favour large dipoles more than r²SCAN's do, so it probably exaggerates differences between layers. The slab's free faces can set its gap. The melt's height is fixed by an assumed volume for each oxide, which the added thickness mostly repeats.", "note": "This is one small glass. Its step scatters from glass to glass by 0.6 to 1.2 V, depending on the layer, so only the mean of many is a prediction. A state's shares are as the DFT code divides it among the atoms, and another division would give other shares.", "zero_of_the_shifts": "The blank only adds HfO₂ to HfO₂, which should shift nothing, yet its vacuum step lies 0.26 ± 0.05 V from that of the stack with no layer, for an unknown cause. So the zero of these shifts is unsure by about that much, and those from the blank were mostly more negative than the measured ones. This layer's mean shift is negative from the blank and positive from the stack with no layer, so the calculation doesn't show which way it moves a threshold.", "threshold_shift_of_all_cells_V": {"mean": -0.041, "standard_error": 0.077, "cells": 127, "mean_from_the_stack_with_no_layer": 0.223}, "r2SCAN": {"vacuum_step_hafnia_less_silica_eV": -1.1, "slab_gap_eV": 4.513, "highest_filled_state_shares": {"O": 0.96, "Si": 0.0, "Hf": 0.04, "Lu": 0.0, "Al": 0.0}, "lowest_empty_state_shares": {"O": 0.41, "Si": 0.0, "Hf": 0.58, "Lu": 0.0, "Al": 0.0}, "threshold_shift_V": 0.15, "largest_force_left_eV_per_angstrom": 0.088, "dopants": {"Al": {"effective_coordination_number": 3.79, "oxygen_bond_angstrom": 1.759, "share_of_its_oxygens_on_Si": 0.35, "share_of_its_oxygens_on_Hf": 0.53}, "Lu": {"effective_coordination_number": 5.12, "oxygen_bond_angstrom": 2.197, "share_of_its_oxygens_on_Si": 0.22, "share_of_its_oxygens_on_Hf": 0.67}}, "Si_O_Si_bridges": 42, "oxygens_on_one_Si": 11, "O_O_bonds": 0}, "structure_from_the_learned_potentials": {"cell_angstrom": [10.5, 10.5, 29.0], "elements": "O O O O Si O O Si O O O Si O O Si O O Si O O O O O O O O O O Si O Si O Si O O Si O Si O O O O Si O Si O O Si O O Si Si Si O O Si O O O O O Si Si O Si Si O Si Si Si O O O O O O O O O O Hf Hf Hf Hf Hf O Hf O O Hf Hf O O O O O O O O Hf O O O Hf Hf O Hf O O Hf Hf O Hf O O Hf O O O O O O Hf O O Hf Hf Hf O O Hf Hf Hf O Hf O O O O O O O O O O O Lu Al O O Al Al O O O Lu O Al O Al Al O O O", "tags": "01000010101100001000110010110110011101110110101010101000111111100011011021212121222121112212122222112212122111122221211112211211211122221111122111111111111111111111", "positions_angstrom": [[1.927, 1.31, 7.825], [6.635, 6.724, 14.79], [3.949, 4.829, 6.054], [0.362, 1.265, 5.704], [1.901, 1.433, 6.193], [4.692, 8.739, 5.57], [6.132, 6.864, 12.189], [2.369, 4.428, 6.184], [0.016, 4.702, 14.174], [0.579, 6.617, 7.628], [0.445, 9.048, 11.726], [5.282, 5.604, 11.688], [9.398, 4.539, 7.405], [5.057, 4.369, 8.255], [8.849, 8.543, 6.25], [2.846, 0.21, 5.678], [1.893, 0.664, 12.756], [0.757, 1.27, 8.942], [10.086, 7.746, 5.529], [2.122, 8.178, 6.049], [4.88, 9.341, 13.839], [9.212, 1.884, 15.414], [7.41, 8.107, 5.617], [7.438, 3.297, 8.631], [5.819, 2.428, 10.259], [5.612, 6.641, 6.864], [4.549, 7.957, 9.693], [1.84, 7.411, 10.196], [5.364, 5.053, 6.824], [0.45, 6.439, 12.241], [4.644, 4.255, 14.298], [6.166, 9.104, 7.688], [8.04, 3.655, 7.153], [3.851, 5.574, 14.695], [0.366, 5.019, 9.748], [8.545, 8.278, 9.381], [9.86, 1.13, 8.137], [0.5, 3.787, 10.828], [3.564, 2.897, 14.13], [0.348, 2.511, 9.874], [2.357, 2.89, 5.631], [7.392, 8.965, 10.081], [7.204, 7.148, 13.327], [6.804, 4.389, 6.343], [9.87, 5.38, 12.83], [1.598, 4.3, 7.64], [3.927, 1.5, 11.584], [5.981, 8.136, 6.38], [6.232, 0.391, 12.108], [1.528, 5.65, 5.43], [5.304, 1.048, 10.932], [9.491, 1.085, 6.55], [6.077, 3.748, 9.402], [8.904, 10.156, 6.098], [3.611, 9.394, 7.876], [0.962, 7.053, 6.111], [5.208, 4.396, 12.778], [9.662, 7.432, 10.137], [6.843, 0.376, 14.726], [1.355, 0.205, 10.042], [6.105, 5.0, 10.435], [6.346, 9.994, 13.473], [3.351, 7.683, 10.741], [8.875, 8.168, 7.824], [4.966, 9.235, 8.767], [0.256, 5.11, 8.143], [3.811, 6.281, 11.436], [0.478, 7.556, 11.078], [3.306, 9.262, 6.277], [1.686, 10.079, 11.508], [5.103, 0.035, 9.691], [8.444, 2.309, 6.33], [2.491, 6.634, 23.508], [2.634, 2.893, 19.567], [2.487, 1.385, 23.511], [2.478, 0.283, 19.776], [5.989, 9.074, 23.567], [1.336, 8.922, 14.328], [4.236, 1.424, 21.557], [3.797, 3.223, 17.158], [9.49, 5.263, 22.037], [4.239, 2.678, 23.141], [0.74, 7.926, 23.139], [9.2, 4.228, 18.337], [7.738, 7.927, 23.139], [0.722, 0.739, 17.938], [2.523, 9.955, 17.631], [9.352, 0.124, 19.871], [7.738, 1.427, 21.556], [0.739, 2.676, 23.14], [0.822, 1.939, 19.52], [2.49, 9.075, 23.571], [9.193, 9.572, 15.972], [0.741, 4.148, 21.751], [0.735, 1.426, 21.555], [2.49, 3.826, 23.569], [9.488, 6.631, 23.509], [7.736, 6.677, 21.554], [4.363, 0.489, 17.846], [2.999, 9.878, 14.359], [5.987, 6.633, 23.509], [9.489, 3.822, 23.562], [0.827, 8.83, 17.274], [2.492, 0.013, 22.042], [9.653, 9.791, 18.09], [5.989, 1.384, 23.511], [5.989, 5.263, 22.038], [5.76, 2.813, 19.16], [9.226, 5.509, 19.857], [7.628, 6.738, 19.512], [4.16, 1.654, 19.497], [7.739, 9.4, 21.751], [5.989, 0.013, 22.041], [9.49, 9.071, 23.562], [5.99, 3.825, 23.566], [7.6, 1.64, 19.332], [4.237, 6.674, 21.552], [7.671, 3.038, 17.742], [6.089, 8.078, 19.64], [10.005, 7.091, 15.463], [5.978, 5.506, 19.92], [4.239, 4.148, 21.752], [4.239, 7.925, 23.139], [7.747, 0.329, 17.665], [4.572, 5.771, 17.646], [7.74, 2.678, 23.14], [5.698, 9.498, 18.276], [5.88, 4.087, 17.466], [4.239, 9.398, 21.752], [2.747, 5.613, 19.735], [2.445, 4.567, 18.039], [4.378, 6.779, 19.473], [9.491, 0.013, 22.039], [0.743, 9.399, 21.752], [2.49, 5.263, 22.039], [7.739, 4.149, 21.75], [6.029, 0.313, 19.898], [9.657, 4.612, 16.425], [9.331, 2.646, 19.655], [8.681, 8.043, 18.351], [1.792, 3.536, 11.762], [9.49, 1.381, 23.512], [0.738, 6.674, 21.554], [3.82, 8.534, 18.569], [2.674, 0.747, 15.798], [1.357, 3.237, 15.858], [4.624, 7.143, 15.83], [8.176, 0.578, 15.78], [1.778, 5.889, 16.758], [0.659, 3.748, 18.453], [0.436, 5.642, 15.716], [2.882, 2.485, 15.788], [7.454, 5.642, 17.715], [3.352, 8.831, 16.057], [8.51, 6.211, 13.067], [8.028, 7.278, 16.327], [9.724, 4.123, 11.809], [0.215, 8.664, 15.579], [5.736, 3.892, 15.473], [2.764, 2.311, 12.506], [10.196, 3.24, 15.377], [3.042, 9.093, 11.622], [6.239, 8.367, 16.785], [7.451, 8.755, 13.329]]}, "structure_after_r2SCAN": {"cell_angstrom": [10.5, 10.5, 29.0], "elements": "O O O O Si O O Si O O O Si O O Si O O Si O O O O O O O O O O Si O Si O Si O O Si O Si O O O O Si O Si O O Si O O Si Si Si O O Si O O O O O Si Si O Si Si O Si Si Si O O O O O O O O O O Hf Hf Hf Hf Hf O Hf O O Hf Hf O O O O O O O O Hf O O O Hf Hf O Hf O O Hf Hf O Hf O O Hf O O O O O O Hf O O Hf Hf Hf O O Hf Hf Hf O Hf O O O O O O O O O O O Lu Al O O Al Al O O O Lu O Al O Al Al O O O", "tags": "01000010101100001000110010110110011101110110101010101000111111100011011021212121222121112212122222112212122111122221211112211211211122221111122111111111111111111111", "positions_angstrom": [[1.927, 1.31, 7.825], [6.474, 6.745, 14.736], [3.949, 4.829, 6.054], [0.362, 1.265, 5.704], [1.901, 1.433, 6.193], [4.692, 8.739, 5.57], [5.994, 6.902, 12.149], [2.369, 4.428, 6.184], [-0.14, 4.793, 14.14], [0.579, 6.617, 7.628], [0.359, 9.07, 11.671], [5.191, 5.613, 11.642], [9.398, 4.539, 7.405], [5.057, 4.369, 8.255], [8.849, 8.543, 6.25], [2.846, 0.21, 5.678], [1.81, 0.705, 12.687], [0.757, 1.27, 8.942], [10.086, 7.746, 5.529], [2.122, 8.178, 6.049], [4.727, 9.349, 13.844], [9.018, 2.044, 15.344], [7.41, 8.107, 5.617], [7.438, 3.297, 8.631], [5.809, 2.428, 10.254], [5.612, 6.641, 6.864], [4.496, 7.972, 9.691], [1.766, 7.426, 10.164], [5.364, 5.053, 6.824], [0.35, 6.468, 12.22], [4.458, 4.335, 14.24], [6.166, 9.104, 7.688], [8.04, 3.655, 7.153], [3.654, 5.667, 14.566], [0.344, 5.032, 9.742], [8.459, 8.222, 9.362], [9.86, 1.13, 8.137], [0.45, 3.802, 10.82], [3.398, 2.967, 14.104], [0.363, 2.516, 9.871], [2.357, 2.89, 5.631], [7.232, 8.785, 10.051], [7.072, 7.164, 13.284], [6.804, 4.389, 6.343], [9.742, 5.414, 12.762], [1.598, 4.3, 7.64], [3.876, 1.554, 11.565], [5.981, 8.136, 6.38], [6.133, 0.352, 12.071], [1.528, 5.65, 5.43], [5.241, 1.062, 10.91], [9.491, 1.085, 6.55], [6.072, 3.746, 9.402], [8.904, 10.156, 6.098], [3.611, 9.394, 7.876], [0.962, 7.053, 6.111], [5.088, 4.415, 12.741], [9.59, 7.416, 10.125], [6.647, 0.464, 14.667], [1.339, 0.184, 10.003], [6.076, 5.0, 10.433], [6.192, 10.003, 13.463], [3.28, 7.69, 10.712], [8.875, 8.168, 7.824], [4.966, 9.235, 8.767], [0.256, 5.11, 8.143], [3.715, 6.262, 11.367], [0.409, 7.571, 11.049], [3.306, 9.262, 6.277], [1.619, 10.081, 11.477], [5.061, 0.061, 9.66], [8.444, 2.309, 6.33], [2.176, 6.826, 23.407], [2.335, 3.058, 19.476], [2.171, 1.576, 23.41], [2.194, 0.456, 19.684], [5.673, 9.266, 23.465], [1.144, 9.058, 14.269], [3.92, 1.616, 21.455], [3.573, 3.351, 17.134], [9.174, 5.454, 21.935], [3.924, 2.869, 23.04], [0.425, 8.118, 23.037], [8.914, 4.417, 18.266], [7.422, 8.118, 23.037], [0.448, 0.908, 17.859], [2.242, 10.102, 17.582], [9.052, 0.318, 19.777], [7.423, 1.618, 21.455], [0.424, 2.868, 23.038], [0.519, 2.125, 19.435], [2.174, 9.266, 23.469], [8.973, 9.743, 15.893], [0.425, 4.34, 21.649], [0.42, 1.617, 21.453], [2.174, 4.017, 23.467], [9.172, 6.822, 23.407], [7.421, 6.868, 21.452], [4.079, 0.653, 17.746], [2.83, 9.962, 14.344], [5.672, 6.825, 23.407], [9.174, 4.014, 23.46], [0.564, 8.983, 17.188], [2.176, 0.204, 21.94], [9.389, 9.966, 18.008], [5.673, 1.576, 23.41], [5.673, 5.455, 21.936], [5.486, 2.993, 19.11], [8.928, 5.699, 19.778], [7.336, 6.927, 19.419], [3.874, 1.838, 19.387], [7.423, 9.591, 21.649], [5.674, 0.205, 21.94], [9.174, 9.262, 23.461], [5.674, 4.016, 23.464], [7.328, 1.812, 19.242], [3.921, 6.866, 21.45], [7.395, 3.214, 17.67], [5.789, 8.243, 19.541], [9.743, 7.273, 15.341], [5.68, 5.678, 19.804], [3.923, 4.339, 21.65], [3.923, 8.117, 23.037], [7.528, 0.524, 17.559], [4.311, 5.965, 17.529], [7.424, 2.869, 23.038], [5.392, 9.653, 18.187], [5.615, 4.27, 17.434], [3.924, 9.589, 21.651], [2.448, 5.774, 19.608], [2.145, 4.703, 17.917], [4.068, 6.939, 19.367], [9.175, 0.204, 21.938], [0.427, 9.591, 21.651], [2.174, 5.454, 21.937], [7.423, 4.341, 21.648], [5.736, 0.485, 19.787], [9.43, 4.774, 16.358], [9.035, 2.843, 19.591], [8.422, 8.23, 18.291], [1.731, 3.593, 11.768], [9.174, 1.572, 23.41], [0.422, 6.865, 21.453], [3.523, 8.725, 18.544], [2.439, 0.857, 15.725], [1.181, 3.349, 15.896], [4.431, 7.268, 15.685], [7.97, 0.748, 15.708], [1.51, 6.054, 16.659], [0.36, 3.93, 18.394], [0.164, 5.838, 15.629], [2.694, 2.586, 15.754], [7.205, 5.832, 17.632], [3.127, 8.933, 16.03], [8.366, 6.224, 12.968], [7.79, 7.482, 16.264], [9.645, 4.137, 11.761], [-0.019, 8.833, 15.489], [5.51, 4.004, 15.448], [2.686, 2.342, 12.471], [10.031, 3.381, 15.365], [2.962, 9.087, 11.612], [5.977, 8.531, 16.693], [7.314, 8.775, 13.351]]}, "run_times": ["melt and quench of 2 cells with the learned potential PET-MAD, 64 runs (164 atoms): 2,126 to 6,002 s each on 4 vCPUs (AMD EPYC, Intel Xeon).", "r²SCAN relaxation, 128 runs (164 atoms): 113 to 1,000 s each on 16 vCPUs (AMD EPYC, Intel Xeon).", "HSE06 single point, 4 runs (164 atoms): 379 to 558 s each on 16 vCPUs (AMD EPYC)."]}